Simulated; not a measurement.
{"formula": "Cu3Ga3Te4Se2", "space_group": "C2", "property": "vacancy", "of": {"defect": "Te vacancy", "site": ["Te", "4c", 0.0811, 0.7529, 0.0913], "charge": 0}, "method": {"name": "r²SCAN+rVV10 supercell, relaxed in a fixed cell", "program": "dft", "known_error": "In 25 pure metals the vacancy's energy was 0.3 eV from the measured one on average and up to 1.1 eV off, and five vacancies other than O's in compounds with a gap were 0.2 to 1.1 eV too low; no alloy or metallic compound was checked, and of magnetic compounds only two oxides, whose O vacancies were 0.3 and 0.9 eV too high."}, "notes": ["It is in a supercell of 96 atoms that repeats every 11.7 Å.", "In the compound the chemical potential of Te is at most its element's, and wherever it is lower, the vacancy costs less by as much.", "Only the neutral defect was calculated, though in a crystal with a gap a charged one may cost less.", "An element's sites are numbered in the order in which the structure lists them.", "The values leave out spin–orbit coupling.", "The remaining notes are on the crystal's structure and ground state.", "r²SCAN+rVV10 puts Cu's and Ag's filled d levels too high, so such a compound's gap is typically 0.6 to 1.1 eV too narrow, and can close.", "With spin–orbit coupling a gap in r²SCAN+rVV10 is usually too narrow, so it needn't be nearer the real one than the gap without."], "caution": "The crystal's structure or ground state is in some doubt; see the notes after the results.", "values": {"formation_energy_with_its_atom_put_in_its_element_eV": 2.57, "the_same_with_no_atom_moved_eV": 3.69, "element_as": "trigonal Te (space group P3_121)", "change_of_net_moment_muB": 0.0}, "structure": {"cell": {"a": 35.382, "b": 5.875, "c": 5.86, "beta": 99.27}, "sites": [["Cu", "4c", 0.0363, 0, 0.2854], ["Cu", "4c", 0.1253, 0.5145, 0.3844], ["Cu", "4c", 0.2057, 0.5201, 0.9399], ["Ga", "4c", 0.0385, 0.498, 0.7887], ["Ga", "4c", 0.1246, 0.9961, 0.865], ["Ga", "4c", 0.2066, 0.9907, 0.4686], ["Te", "4c", 0.0812, 0.2501, 0.5629], ["Te", "4c", 0.0811, 0.7529, 0.0913], ["Te", "4c", 0.1663, 0.2633, 0.1652], ["Te", "4c", 0.2499, 0.2538, 0.7637], ["Se", "2a", 0, 0.2501, 0], ["Se", "2b", 0, 0.7478, 0.5], ["Se", "4c", 0.1649, 0.7494, 0.6637]], "relaxed_in": "r²SCAN+rVV10", "starting_structure": "a calculated one from the Materials Project"}, "ground_state": {"method": "r²SCAN+rVV10", "program": "dft", "energy_above_hull_meV_per_atom": 17, "magnetic_order": "none"}, "notes_on_the_results": {"notes": ["Of the sites that DFT relaxed, the cheapest is Te2.", "Relaxing moves the nearest atoms: 2 Cu by 0.44 Å outwards on average; 2 Ga by 0.60 Å inwards on average. The only distance that shortens by 0.4 Å or more, to under 3.6 Å, is Ga–Ga, from 4.20 to 2.83 Å.", "The crystal's gap in r²SCAN+rVV10 is 0.65 eV, and the vacancy leaves no level deep in it, and no free electrons or holes. Its empty levels lie down to about 0.1 eV under the conduction band, and its filled levels lie in the valence band or near it, so any electrons that it frees lie that low, which doesn't rule out a deep donor.", "A learned potential (PET-OMat) gave DFT its first guesses. It also pushed the atoms around this vacancy to look for other minima, and the lowest that it reached in that way led DFT to a higher form. From the undistorted crystal, DFT reached the same energy. Also relaxed: Te1 from a pushed guess, at the same energy (its largest move is Cu's 1.77 Å and its shortest new contact is Cu–Ga at 2.49 Å); Te4 from a pushed guess, 0.04 eV higher (its largest move is Cu's 1.21 Å and its shortest new contact is Cu–Cu at 2.45 Å); Te3 from its first guess, 0.06 eV higher (its largest move is Ga's 0.69 Å and its shortest new contact is Ga–Ga at 2.84 Å); Te4 from its first guess, 0.10 eV higher; Te2 from a pushed guess, 0.11 eV higher; Te1 from its first guess, 0.14 eV higher; Te3 from a pushed guess, 0.24 eV higher.", "The remaining notes are on the crystal's structure and ground state.", "The ground state's band edges weren't searched for again with spin–orbit coupling, so its gap with that may be too wide."]}, "run_times": {"this_property": ["The learned potential PET-OMat, relaxations of a supercell with a vacancy (95 atoms, 4 defect positions): 4.5 min on 16 vCPUs (AMD EPYC).", "r²SCAN+rVV10 relaxation in a fixed cell, 13 runs (6 k-points): from 2.0 min (95 atoms, 6 steps) to 3.4 min (95 atoms, 8 steps) on 16 vCPUs (AMD EPYC), summing to 35 min.", "r²SCAN+rVV10 single point, 34 runs (95 atoms): from 60 s (6 k-points) to 3.5 min (6 k-points, spin-polarised) on 16 vCPUs, summing to 88 min.", "r²SCAN+rVV10 single point, 2 runs (24 atoms): 73 s (24 k-points) and 3.8 min (72 k-points) on 4 vCPUs (Intel Xeon).", "Together these used 34 vCPU-hours.", "Its runs, timed or not, include those on the perfect crystal, but not any shared ones behind its element's energy."]}}